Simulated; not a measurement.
{"formula": "RuIn3", "space_group": "P4_2/mnm", "property": "dielectric response", "method": {"name": "r²SCAN perturbation theory, at 0 K", "program": "dft", "known_error": "In our tests against measurements, in r²SCAN, electronic permittivities over 5, in transition metals' compounds, were typically 16% too high (12 crystals), and static ones from 20 to 40 were 16% off (20, mostly measured at room temperature)."}, "notes": ["In our tests on crystals that have gaps under 1.5 eV and no Pb or Bi, the electronic permittivity was up to 40% off.", "The indices and the reflectance, at normal incidence, hold well below the gap and above the vibrations, and the polarisability is by Clausius and Mossotti's relation. A single permittivity is a mean over directions, and the single index and the reflectance follow from the mean electronic permittivity. The principal indices are listed lowest first, and the birefringence is their spread.", "Tensors have x along a and y in the plane of a and b, and a Born tensor is that of the atom at its site's listed position, with a row for each direction of the field. An element's sites are numbered in the structure's order.", "The listed frequencies are harmonic, at Γ and transverse, with each degenerate set given once. Stability away from Γ wasn't calculated.", "The remaining notes are on the crystal's structure and ground state.", "In an intermetallic compound, boride, carbide or silicide of a transition metal, the gap in r²SCAN can be too wide as well as too narrow."], "structure": {"cell": {"a": 7.022, "c": 7.297}, "sites": [["Ru", "4f", 0.156, 0.156, 0], ["In", "4c", 0, 0.5, 0], ["In", "8j", 0.3448, 0.3448, 0.2636]], "relaxed_in": "r²SCAN", "starting_structure": "a calculated one from the Materials Project"}, "values": {"static_permittivity": 36.1, "electronic_permittivity": 21.8, "ionic_permittivity": 14.3, "refractive_index": 4.66, "principal_refractive_indices": [4.661, 4.667, 4.667], "birefringence": 0.006, "reflectance_below_the_gap": 0.419, "electronic_polarisability_Å3_per_formula_unit": 18.8, "static_permittivity_tensor": [[34.6, 0, 0], [0, 34.6, 0], [0, 0, 38.9]], "electronic_permittivity_tensor": [[21.8, 0, 0], [0, 21.8, 0], [0, 0, 21.7]], "born_charges_e": [{"site": "Ru", "mean": -7.32, "tensor": [[-7.43, -1.42, 0], [-1.42, -7.43, 0], [0, 0, -7.11]]}, {"site": "In1", "mean": 2.82, "tensor": [[2.18, -1.0, 0], [-0.53, 3.5, 0], [0, 0, 2.77]]}, {"site": "In2", "mean": 2.25, "tensor": [[2.29, 0.03, 0.81], [0.03, 2.29, 0.81], [0.77, 0.77, 2.17]]}], "infrared_active_frequencies_cm-1": [56, 81, 86, 117, 119, 122, 150, 172, 211, 222, 246], "permittivity_that_each_adds": [0.53, 3.17, 0.16, 0.48, 0.72, 1.07, 1.31, 2.09, 1.25, 1.85, 1.67], "other_optical_frequencies_cm-1": [48, 63, 66, 79, 90, 93, 103, 103, 107, 108, 118, 123, 129, 135, 168, 187, 189, 191, 199, 201, 225, 234], "highest_polar_longitudinal_frequency_cm-1": 266}, "ground_state": {"method": "r²SCAN", "program": "dft", "energy_above_hull_meV_per_atom": 0, "magnetic_order": "none"}, "notes_on_the_results": {"notes": ["Of the 14.3 that the ions add to the mean permittivity, 3.17 comes from the vibration at 81 cm⁻¹ (kinetic energy 89% In and 11% Ru), 2.09 from that at 172 cm⁻¹ (74% In and 26% Ru) and 1.85 from that at 222 cm⁻¹ (50% Ru and 50% In). The lowest vibration that adds 0.1 or more is at 56 cm⁻¹ (100% In), and adds 0.53. The polar vibrations' mean frequency, weighted by what each adds and taken over inverse squares, is 116 cm⁻¹.", "The lowest optical vibration's kinetic energy is 100% In, and the highest one's 55% Ru and 45% In.", "The structure's symmetry forbids piezoelectricity."]}, "run_times": {"this_property": ["r²SCAN DFPT Γ-point phonons, permittivity and Born charges with their ground state (16 atoms, 108 k-points, 800-point k-mesh for the field's response in a reduced basis): 15 min on 16 vCPUs (AMD EPYC)."]}}